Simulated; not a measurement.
{"material": "Co(0001) on C(0001) (graphite structure)", "family": "metal films on covalent crystals", "design": {"metal": "Co(0001)", "substrate": "graphite(0001)"}, "interface": "Co(0001) on C(0001) (graphite structure)", "metal_structure": "hcp", "model": "A clean film on a clean face, at 0 K. It is strained to a common cell with at least six of its atoms to a layer, and never to a smaller one or a multiple of that, even where the two lattices match, so it usually meets the face at many different sites. The work of adhesion is the work to part them, or twice the metal's surface energy if that is less. The contact angle follows from it by the Young–Dupré equation.", "method": "r²SCAN+rVV10 with PAW at 450 eV, in the DFT code. The learned potential PET-MAD searched for the face's reconstruction and the film's placing, and DFT relaxed the lowest that it found, with the ceramic's lower half held and the film's outer layers rigid. There is no dipole correction. The ceramic's surface energy is for a slab 50 Å thick, with four times the layers of the one under the film and all its atoms free, by r²SCAN+rVV10, with its own PAW datasets and a smooth cutoff centred on 450 eV, with a dipole correction and 0.05 eV of smearing. A slab half as thick gives the same within 1%. Each material's crystal, the ceramic's surface energy, the metal's and an insulator's band edges were calculated once beforehand, and aren't among this design's timed runs. The crystals and edges are from the DFT code, and a surface energy whose method isn't given above is from the DFT code.", "check_against_measurements": {"summary": "This method failed its check. The work of adhesion was compared with published wetting, mostly read at second hand. Nearly all is of liquid drops, whose works were divided by 0.78, the median ratio of the liquids' measured tensions to the calculated surface energies. On 27 pairs, changes were 0.65 J/m² off, where 0.45 was allowed and predicting none gives 0.61, and the values were 0.7 J/m² too high on average, perhaps because the measured faces were oxidised. Changes of metal on one crystal were 0.44 off, against 0.70, and changes of crystal 0.92, against 0.36. The angle was not scored, and the height and the barrier are unchecked. Only six of the listed crystals were compared, and no film of Sb, Bi or a compound.", "properties": {}}, "warnings": ["The pair was screened for reactions by a potential with no spin, which can miss this metal's."], "caution": "Some of these results are doubtful; see the notes after them.", "work_of_adhesion_J_per_m2": 0.5, "work_to_part_J_per_m2": 0.5, "work_to_part_before_sides_relax_J_per_m2": 0.5, "work_to_part_by_PET_MAD_J_per_m2": 0.2, "given_back_as_sides_relax_J_per_m2": {"film": 0.0, "ceramic": 0.0}, "contact_angle_degrees": 144, "metal_surface_energy_J_per_m2": 2.55, "ceramic_surface_energy_mean_of_both_faces_J_per_m2": 0.22, "first_layer_above_highest_ceramic_atom_angstrom": 3.3, "first_layer_to_nearest_ceramic_atom": {"Co–C": {"least_angstrom": 3.31, "mean_angstrom": 3.38, "film_atoms": 7, "film_atoms_near_the_least": 7, "near_means_within_angstrom": 0.35}}, "in_the_top_angstrom_of_a_cell_of_the_bare_face": "2 C", "area_angstrom2": 36.5, "film_principal_strains": [-0.0038, -0.0038], "angle_as_laid_between_film_shortest_in_plane_bond_and_face_shortest_repeat_degrees": 21.8, "k_mesh": [5, 5, 1], "structure_relaxed_by_PET_MAD": {"cell_angstrom": [[-6.138, 2.126, 0.0], [1.228, -6.379, 0.0], [0.0, 0.0, 29.76]], "elements": ["C", "C", "C", "C", "C", "C", "C", "C", "C", "C", "C", "C", "C", "C", "C", "C", "C", "C", "C", "C", "C", "C", "C", "C", "C", "C", "C", "C", "C", "C", "C", "C", "C", "C", "C", "C", "C", "C", "C", "C", "C", "C", "C", "C", "C", "C", "C", "C", "C", "C", "C", "C", "C", "C", "C", "C", "Co", "Co", "Co", "Co", "Co", "Co", "Co", "Co", "Co", "Co", "Co", "Co", "Co", "Co", "Co", "Co", "Co", "Co", "Co", "Co", "Co", "Co", "Co", "Co", "Co", "Co", "Co", "Co"], "positions_angstrom": [[-2.492, -4.269, 5.5], [-3.719, -2.143, 5.5], [-4.947, -0.017, 5.5], [-0.037, -4.269, 5.5], [-1.264, -2.143, 5.5], [-2.492, -0.017, 5.5], [-0.037, -0.017, 5.5], [-1.264, -3.561, 5.5], [-2.492, -1.434, 5.5], [-3.719, 0.692, 5.5], [-4.947, -1.434, 5.5], [-0.037, -1.434, 5.5], [-0.037, -5.687, 5.5], [-3.719, -3.561, 5.5], [-2.455, -4.252, 9.065], [-3.683, -2.126, 9.065], [-4.91, 0.0, 9.065], [-0.0, -4.252, 9.065], [-1.228, -2.126, 9.065], [-2.455, 0.0, 9.065], [0.0, 0.0, 9.065], [-2.455, -2.835, 9.065], [-3.683, -0.709, 9.065], [-4.91, 1.418, 9.065], [-0.0, -2.835, 9.065], [-1.228, -0.709, 9.065], [-1.228, -4.961, 9.065], [-4.91, -2.835, 9.065], [-2.403, -4.236, 12.777], [-3.631, -2.11, 12.779], [-4.858, 0.016, 12.779], [0.052, -4.236, 12.776], [-1.176, -2.11, 12.779], [-2.404, 0.016, 12.777], [0.052, 0.016, 12.779], [-1.176, -3.528, 12.777], [-2.403, -1.402, 12.779], [-3.631, 0.725, 12.778], [-4.858, -1.402, 12.778], [0.052, -1.402, 12.779], [0.052, -5.654, 12.778], [-3.631, -3.528, 12.78], [-2.259, -4.201, 16.304], [-3.502, -2.085, 16.456], [-4.735, 0.036, 16.406], [0.18, -4.23, 16.313], [-1.049, -2.076, 16.4], [-2.291, 0.051, 16.305], [-4.722, -4.214, 16.406], [-2.267, -2.798, 16.372], [-3.501, -0.658, 16.375], [-4.726, 1.467, 16.409], [0.186, -2.8, 16.414], [-1.056, -0.668, 16.409], [-1.048, -4.919, 16.228], [-4.738, -2.797, 16.38], [-3.09, 0.277, 18.35], [-3.502, -2.087, 18.458], [-1.194, -1.196, 18.378], [-3.885, -4.528, 18.379], [-1.66, -3.625, 18.353], [-5.428, -0.531, 18.382], [0.384, -5.037, 18.355], [-4.024, -0.758, 20.326], [-4.389, -3.202, 20.327], [-2.09, -2.294, 20.325], [-5.957, 0.752, 20.337], [-2.446, -4.733, 20.298], [-0.185, -3.802, 20.3], [-1.738, 0.154, 20.297], [-3.151, 0.345, 22.257], [-3.501, -2.085, 22.257], [-1.222, -1.174, 22.257], [-3.852, -4.515, 22.257], [-1.572, -3.604, 22.257], [-5.43, -0.566, 22.257], [0.357, -5.122, 22.257], [-4.028, -0.769, 24.26], [-4.378, -3.199, 24.26], [-2.098, -2.287, 24.26], [-5.956, 0.75, 24.26], [-2.449, -4.717, 24.26], [-0.17, -3.806, 24.26], [-1.748, 0.143, 24.26]]}, "structure_relaxed_by_DFT": {"cell_angstrom": [[-6.138, 2.126, 0.0], [1.228, -6.379, 0.0], [0.0, 0.0, 29.76]], "elements": ["C", "C", "C", "C", "C", "C", "C", "C", "C", "C", "C", "C", "C", "C", "C", "C", "C", "C", "C", "C", "C", "C", "C", "C", "C", "C", "C", "C", "C", "C", "C", "C", "C", "C", "C", "C", "C", "C", "C", "C", "C", "C", "C", "C", "C", "C", "C", "C", "C", "C", "C", "C", "C", "C", "C", "C", "Co", "Co", "Co", "Co", "Co", "Co", "Co", "Co", "Co", "Co", "Co", "Co", "Co", "Co", "Co", "Co", "Co", "Co", "Co", "Co", "Co", "Co", "Co", "Co", "Co", "Co", "Co", "Co"], "positions_angstrom": [[-2.492, -4.269, 5.5], [-3.719, -2.143, 5.5], [-4.947, -0.017, 5.5], [-0.037, -4.269, 5.5], [-1.264, -2.143, 5.5], [-2.492, -0.017, 5.5], [-0.037, -0.017, 5.5], [-1.264, -3.561, 5.5], [-2.492, -1.434, 5.5], [-3.719, 0.692, 5.5], [-4.947, -1.434, 5.5], [-0.037, -1.434, 5.5], [-0.037, -5.687, 5.5], [-3.719, -3.561, 5.5], [-2.455, -4.252, 9.065], [-3.683, -2.126, 9.065], [-4.91, 0.0, 9.065], [0.0, -4.252, 9.065], [-1.228, -2.126, 9.065], [-2.455, 0.0, 9.065], [0.0, 0.0, 9.065], [-2.455, -2.835, 9.065], [-3.683, -0.709, 9.065], [-4.91, 1.418, 9.065], [0.0, -2.835, 9.065], [-1.228, -0.709, 9.065], [-1.228, -4.961, 9.065], [-4.91, -2.835, 9.065], [-2.456, -4.273, 12.358], [-3.684, -2.146, 12.358], [-4.912, -0.02, 12.359], [-0.001, -4.273, 12.358], [-1.229, -2.146, 12.359], [-2.456, -0.02, 12.358], [-0.001, -0.02, 12.359], [-1.229, -3.564, 12.359], [-2.456, -1.438, 12.359], [-3.684, 0.688, 12.358], [-4.912, -1.438, 12.359], [-0.001, -1.438, 12.359], [-0.001, -5.69, 12.358], [-3.684, -3.564, 12.359], [-2.462, -4.289, 15.652], [-3.69, -2.163, 15.652], [-4.918, -0.036, 15.66], [-0.007, -4.29, 15.653], [-1.234, -2.162, 15.656], [-2.462, -0.037, 15.65], [-4.917, -4.289, 15.65], [-2.462, -2.871, 15.656], [-3.689, -0.745, 15.658], [-4.918, 1.382, 15.656], [-0.006, -2.871, 15.654], [-1.234, -0.746, 15.656], [-1.235, -4.998, 15.648], [-4.917, -2.872, 15.648], [-3.242, 0.318, 18.968], [-3.595, -2.112, 18.962], [-1.316, -1.198, 18.954], [-3.944, -4.543, 18.955], [-1.669, -3.63, 18.969], [-5.524, -0.593, 18.952], [0.264, -5.146, 18.965], [-4.124, -0.796, 20.885], [-4.47, -3.227, 20.885], [-2.192, -2.31, 20.887], [-6.051, 0.723, 20.877], [-2.544, -4.744, 20.89], [-0.262, -3.832, 20.889], [-1.84, 0.116, 20.889], [-3.244, 0.318, 22.947], [-3.595, -2.112, 22.947], [-1.315, -1.2, 22.947], [-3.946, -4.542, 22.947], [-1.666, -3.63, 22.947], [-5.524, -0.593, 22.947], [0.263, -5.149, 22.947], [-4.121, -0.795, 24.951], [-4.472, -3.225, 24.951], [-2.192, -2.314, 24.951], [-6.05, 0.723, 24.951], [-2.543, -4.744, 24.951], [-0.263, -3.833, 24.951], [-1.842, 0.116, 24.951]]}, "notes_on_the_results": {"warnings": ["The ceramic itself would cleave for less than the work of adhesion, at 0.43 J/m².", "The film lies on a thinner slab than the surface energy is for, and wasn't tried on a thicker one.", "PET-MAD has no long-range dispersion, and widens the gaps between this crystal's layers. The lowest is held 6% too wide. DFT may have stopped before the upper ones closed, so a rise of the whole top layer isn't the film's doing, and the work to part may be a little low.", "The film lies far from the ceramic, and its relaxation tested each atom's force but not the net pull on the film. So it may lie a little high, which would make the work to part a little low."]}, "run_times": ["search of a film's placings with PET-MAD (84 atoms): 81 s on 16 vCPUs (AMD EPYC).", "r²SCAN+rVV10 relaxation of a slab, 5 runs (28 to 84 atoms): 44 to 1,560 s each on 16 vCPUs (AMD EPYC)."]}